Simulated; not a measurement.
{"formula": "TmTl", "space_group": "Pm-3m", "property": "surface energy and work function", "of": {"face": "(1 1 1)", "terminations": ["Tl, with Tm at 1.08 Å beneath it as cut", "Tm, with Tl at 1.08 Å beneath it as cut"]}, "method": {"name": "r²SCAN on a slab", "program": "our DFT code", "known_error": "In our r²SCAN tests, work functions were 0.2 eV too low on average and up to 0.7 (37 faces of 16 crystals), and five elements' mean surface energies within 21% of measurement; compounds' are untested."}, "notes": ["The surface stress is rough: in our test on one face of a metal, it went from 0.8 to 1.9 N/m with the mesh and the thickness.", "The cut breaks 24.9 Tm–Tl (3.23 Å), 12.5 Tl–Tl (3.73 Å) and 12.5 Tm–Tm (3.73 Å) bonds per nm², for the two new faces together.", "The slab's two sides differ, so its energy and stress are their means, and any pair of numbers is in the order of the terminations.", "The slab is bare and stoichiometric. A learned potential (PET-OMat) chose its cut and starting positions, from which r²SCAN relaxed it, with its middle held. A reconstruction may have been missed, and no other thickness was tried.", "The values leave out spin–orbit coupling.", "The remaining notes are on the crystal's structure and ground state.", "A real form can lie above another if it is made at high pressure or temperature. DFT can also misrank two forms, as r²SCAN puts rutile above anatase, and hcp Co above bcc.", "Tm is calculated as trivalent, with its 4f electrons held in the core, so their moment and levels are left out. Its PAW file is pslibrary's, regenerated with an added f projector that was set by agreement with VASP.", "The ground state's values with spin–orbit coupling are our DFT code's without it, plus the changes that VASP finds in r²SCAN, since our DFT code can't add it with our PAW files that hold 4f electrons in the core."], "structure": {"cell": {"a": 3.728}, "sites": [["Tm", "1a", 0, 0, 0], ["Tl", "1b", 0.5, 0.5, 0.5]], "relaxed_in": "r²SCAN", "starting_structure": "a measured one from the Crystallography Open Database", "slab": {"atoms": 14, "thickness_A": 15.1, "surface_cell": {"a": 5.27, "b": 5.27, "gamma": 60.0}}}, "values": {"mean_surface_energy_J_per_m2": 0.96, "work_function_eV": [4.11, 2.98], "mean_tensile_surface_stress_averaged_over_directions_N_per_m": 1.4, "outer_atoms_move_out_from_slab_middle_A": [{"Tl": -0.05}, {"Tm": -0.28}]}, "ground_state": {"method": "r²SCAN", "program": "our DFT code", "energy_above_hull_meV_per_atom": 23, "magnetic_order_without_4f_moments": "none"}, "notes_on_the_results": {"notes": ["Another cut of this face gives 0.93 J/m².", "The remaining notes are on the crystal's structure and ground state.", "The crystal lies 23 meV per atom above another structure of this formula, one built by analogy with a form of TmGa, in space group Cmcm."]}, "run_times": {"this_property": ["The learned potential PET-OMat, first guess at the structure, which DFT may not use (2 atoms): 7 s on 4 vCPUs (Intel Xeon).", "The learned potential PET-OMat, screening and relaxations of candidate slabs, 3 runs (at most 112 atoms): from 16 s (1 face) to 37 s (7 faces) on 16 vCPUs, summing to 77 s.", "Our DFT code, r²SCAN relaxation in a fixed cell, 4 runs (cell with vacuum): from 16 s (12 atoms, 70 k-points, 4 steps) to 53 s (28 atoms, 28 k-points, 5 steps) on 16 vCPUs (AMD EPYC), summing to 1.8 min.", "Our DFT code, r²SCAN relaxation in a fixed cell (8 atoms, 100 k-points, cell with vacuum, 4 steps): 32 s on 4 vCPUs (AMD EPYC).", "Our DFT code, r²SCAN single point, 3 runs (cell with vacuum): from 24 s (12 atoms, 165 k-points) to 43 s (28 atoms, 66 k-points) on 16 vCPUs (AMD EPYC), summing to 97 s.", "Our DFT code, r²SCAN single point, 7 runs: from 13 s (2 atoms, 4,050 k-points) to 70 s (4 atoms, 2,046 k-points) on 4 vCPUs (AMD EPYC), summing to 4.1 min.", "Together these used 95 vCPU-minutes.", "These runs were for 5 cuts of its faces together."]}}